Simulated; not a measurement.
{"formula": "Lu3Cu4Ge4", "space_group": "Immm", "property": "plasma frequency and Fermi velocity", "method": {"name": "r²SCAN", "program": "The DFT code and BoltzTraP2 26.3.1", "known_error": "In our tests on 28 metals, its plasma frequencies missed the measured ones by 13% in the median and were mostly too high, most of all in the magnets Fe and FeSn, at 1.7 and 2.6 times the measured."}, "notes": ["BoltzTraP2 interpolated the bands from 485 irreducible k-points. The sums over the Fermi surface are at 300 K, without spin–orbit coupling. The plasma frequency is Drude's, unscreened. All electrons are taken to have one mean free path λ, which isn't calculated. Correlations that make electrons heavier are left out."], "values": {"plasma_frequency_eV": 3.3, "rms_fermi_velocity_1e5_m_per_s": 6.28, "resistivity_times_mean_free_path_1e-16_ohm_m2": 30.1, "lowest_plasma_frequency_eV": 2.63, "highest_plasma_frequency_eV": 4.04, "resistivity_times_mean_free_path_along_best_axis_1e-16_ohm_m2": 22.0, "resistivity_times_mean_free_path_along_worst_axis_1e-16_ohm_m2": 45.0}, "structure": {"cell": {"a": 4.101, "b": 6.564, "c": 13.609}, "sites": [["Lu", "2a", 0, 0, 0], ["Lu", "4j", 0.5, 0, 0.371], ["Cu", "8l", 0, 0.3089, 0.3295], ["Ge", "4h", 0, 0.193, 0.5], ["Ge", "4i", 0, 0, 0.2168]], "relaxed_in": "r²SCAN", "starting_structure": "a calculated one from the Materials Project"}, "ground_state": {"method": "r²SCAN", "program": "dft", "energy_above_hull_meV_per_atom": 0, "magnetic_order": "none"}, "notes_on_the_results": {"notes": ["The plasma frequency is 4.04 eV along a, 3.05 along b and 2.63 along c, with a root mean square of 3.30. On their own k-mesh, these sums have 0.18 states per eV and atom at the Fermi level.", "The resistivity times λ is 22.0 × 10⁻¹⁶ Ω m² along a, 31.5 along b and 45.0 along c, with a harmonic mean of 30.1."]}, "run_times": {"this_property": ["r²SCAN single point with band energies, 5 runs (11 atoms, 240 k-points): from 13 s (bands at 77 k-points) to 27 s (bands at 320 k-points) on 16 vCPUs (AMD EPYC), summing to 1.8 min.", "BoltzTraP2, band interpolation and Boltzmann transport, 3 runs (11 atoms, 4 bands): from 5 s (188 irreducible k-points) to 6 s (485 irreducible k-points) on 4 vCPUs (Intel Xeon), summing to 17 s.", "Together these used 29 vCPU-minutes."]}}